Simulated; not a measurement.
{"formula": "Zr5Ge3", "space_group": "P6_3/mcm", "property": "a calculation that gave no result", "of": {"calculation": "a search for hops corrected by DFT", "settings": {"ion": "Zr", "by": "interstitial", "directions": 1}}, "method": {"name": "a search for hops corrected by DFT, for the crystal as relaxed in r²SCAN", "program": "UPET 0.3.1, and the DFT code"}, "structure": {"cell": {"a": 8.081, "c": 5.617}, "sites": [["Zr", "4d", "1/3", "2/3", 0], ["Zr", "6g", 0.2544, 0, 0.25], ["Ge", "6g", 0.6125, 0, 0.25]], "relaxed_in": "r²SCAN", "starting_structure": "a calculated one from the Materials Project"}, "ground_state": {"method": "r²SCAN", "program": "dft", "energy_above_hull_meV_per_atom": 0, "magnetic_order": "none"}, "notes_on_the_results": {"notes": ["No barrier is given for interstitial Zr, since one candidate hop's saddle wasn't reached or wasn't sought, and the learned potential's rough energy halfway along it, 0.30 eV in this supercell, leaves open that this hop gives a lower path, once 0.30 eV is allowed for that energy's error. The search ran in the learned potential PET-MAD, in a supercell of 48 atoms that repeats every 9.8 Å, with the crystal's lattice held. The interstitial is neutral, since the crystal is a metal. As the potential relaxes it in this supercell, without DFT, the interstitial can rest in several forms. Form A is at (0.00, 0.12, 0.02), with 3 Zr at 2.39 to 2.68 Å and 3 Ge at 2.79 to 3.04 Å. Form B, which is 0.07 eV higher, is at (0.00, 0.00, 0.25), with 3 Zr at 2.48 Å and 3 Ge at 3.09 Å. Form C, which is 0.44 eV higher, is at (0.00, 0.00, 0.00), with 6 Zr at 2.74 to 2.78 Å and 6 Ge at 3.35 to 3.43 Å. In r²SCAN, form B is the lowest, and form C is 0.15 eV higher and form A is 0.20 eV higher. Energies are counted from the interstitial's lowest form, and the potential's values, in the same supercell, are in brackets. Those values, all of the potential's other figures below and the lengths of the hops come from structures that the potential relaxed and DFT didn't. The potential's figures are counted from its own lowest form, which it puts 0.07 eV below the one that is lowest in r²SCAN. The interstitial's hops calculated in r²SCAN are one from form A to form A, in which 2 atoms move together, by 4.45 and 2.33 Å, with its saddle at 0.67 eV (0.55); one from form A to form A, in which 2 atoms move together, by 1.72 and 1.72 Å, at 0.67 eV (0.45); one from form B to form C, of 1.38 Å along c, at 0.69 eV (0.46). The potential's own energies, on structures that it relaxed and DFT didn't, give 0.46 eV in this supercell. Taken as they stand, DFT's give a path along c at 0.67 eV. That figure is at best an upper limit, and doesn't count as a value. In the supercell the potential has 0.55 eV for the saddle that limits its own easiest path, and on the same structures, with no atom moved, a second potential, PET-OMat, has 0.34 eV."]}, "run_times": {"this_calculation": ["The learned potential PET-MAD, relaxations and nudged elastic bands for an interstitial's hops, then single points of the smaller cell in PET-OMat (49 atoms, at least 20 paths, minima and saddles relaxed again with 289 atoms): 4.2 h on 16 vCPUs (Intel Xeon).", "The learned potential PET-MAD, finite-difference Hessian to precondition DFT's steps, 6 runs (49 atoms): 42 to 56 s each on 4 vCPUs (AMD EPYC), summing to 4.8 min.", "r²SCAN single point, 18 runs (49 atoms, 54 k-points): 39 s to 1.9 min each on 16 vCPUs (AMD EPYC), summing to 23 min.", "Together these used 73 vCPU-hours."]}}